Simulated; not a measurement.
{"material": "amorphous Ga₇₁Mg₂₉ oxide", "nominal_atomic_percent": {"Ga": 30.15, "Mg": 12.31, "O": 57.54}, "how_its_cells_were_made": "The learned potential PET-MAD-S 1.6 cooled 6 melts of about 99 atoms (starting temperature 2800 to 3200 K) at 62 to 71 K/ps, with its pressure corrected to DFT's, to 45% of their starting temperature, and then to 300 K in a few ps. VASP, in r²SCAN+rVV10 without spin, then relaxed each glass's atoms and volume at 0 K. Springs kept the hot anions from pairing. So fast a quench leaves more disorder than a real glass has, and the composition may really crystallise or unmix.", "cell": "Number 5 of 6. One cell's values scatter about the glass's.", "atoms_in_the_cell": {"Ga": 30, "Mg": 12, "O": 57}, "structure": {"method": "A learned potential's quench, last relaxed in r²SCAN+rVV10 by our DFT code.", "cubic_cell_side_angstrom": 10.316, "positions_angstrom": {"Ga": [[9.93, 4.28, 0.35], [7.68, 8.08, 4.72], [2.91, 1.77, 1.25], [7.44, 6.4, 0.04], [4.45, 7.09, 1.14], [4.16, 3.7, 3.54], [2.03, 4.7, 5.77], [0.97, 7.18, 9.96], [0.36, 2.98, 2.63], [7.58, 4.06, 8.11], [1.41, 8.22, 4.83], [0.64, 0.28, 6.85], [5.63, 0.78, 3.64], [4.51, 4.35, 7.89], [5.5, 8.87, 8.75], [7.52, 3.48, 3.24], [9.88, 7.55, 7.18], [2.78, 0.7, 4.02], [0.17, 4.58, 7.94], [8.14, 9.26, 1.76], [5.23, 0.01, 0.91], [4.52, 8.1, 4.6], [5.42, 1.51, 8.68], [2.62, 4.53, 0.36], [9.97, 2.92, 5.6], [8.47, 9.24, 9.24], [3.22, 7.17, 7.49], [9.48, 5.54, 5.1], [7.59, 0.06, 6.86], [0.84, 9.43, 2.02]], "Mg": [[5.98, 2.95, 5.62], [0.32, 1.16, 10.13], [4.16, 0.76, 6.37], [2.32, 2.35, 8.34], [1.96, 5.93, 2.86], [8.74, 0.79, 4.12], [5.56, 3.92, 0.6], [2.79, 9.83, 9.38], [6.59, 6.65, 7.04], [6.34, 6.16, 3.25], [9.46, 6.54, 2.45], [7.82, 1.81, 0.35]], "O": [[6.97, 1.88, 4.27], [8.32, 5.24, 3.66], [8.82, 5.6, 0.89], [7.53, 8.22, 0.25], [1.82, 1.91, 2.89], [9.28, 3.65, 8.96], [7.71, 9.79, 5.13], [5.94, 5.92, 1.09], [0.42, 8.84, 6.23], [6.08, 4.48, 6.92], [9.74, 2.54, 1.0], [9.1, 0.1, 7.9], [6.93, 2.98, 1.61], [7.52, 5.86, 8.62], [8.54, 6.98, 5.99], [4.18, 4.59, 9.63], [5.86, 4.32, 3.91], [3.02, 7.72, 5.67], [6.44, 0.23, 9.7], [8.98, 0.06, 0.32], [4.26, 2.15, 4.61], [2.21, 7.95, 8.81], [6.58, 2.95, 9.28], [1.38, 0.67, 8.48], [2.26, 0.63, 5.8], [0.56, 4.26, 4.69], [4.96, 7.22, 8.03], [4.7, 9.92, 4.77], [9.75, 7.8, 8.95], [6.6, 10.26, 2.2], [3.14, 5.34, 7.11], [4.57, 8.69, 0.19], [1.91, 2.82, 10.23], [9.57, 9.87, 2.85], [2.8, 6.28, 1.05], [8.81, 4.13, 6.45], [4.28, 10.05, 8.03], [3.81, 3.53, 1.72], [9.83, 1.17, 5.72], [0.49, 6.82, 4.02], [0.96, 5.31, 9.56], [2.01, 9.31, 3.49], [9.24, 2.66, 3.7], [4.11, 0.68, 2.42], [0.86, 4.61, 1.87], [4.57, 7.29, 2.97], [1.23, 3.36, 7.01], [0.44, 7.74, 1.32], [6.07, 7.23, 5.15], [0.51, 5.99, 6.75], [4.1, 2.52, 7.61], [3.02, 4.95, 4.23], [7.13, 8.73, 7.8], [1.75, 0.11, 0.77], [6.27, 1.33, 6.92], [7.86, 7.72, 2.93], [4.14, 1.24, 10.21]]}}, "density": {"method": "The volume that VASP's r²SCAN+rVV10 gave after the learned potential's quench.", "known_error": "It was 4% from the measured density (root mean square) in 45 oxide glasses and dense films.", "g_per_cm3": 4.98}, "thermal_conductivity": {"method": "Calculated by the harmonic theory of Allen and Feldman, in r²SCAN+rVV10 without spin, by our plane-wave PAW DFT code. That relaxed the cell's atoms again at its volume, to 0.003 eV/Å, and found its force constants by perturbation theory, at 500 eV and Γ. They were interpolated to 4×4×4 wavevectors, with the long-ranged forces of the Born charges. A mode's diffusivity sums its couplings to the others by the heat flux, and we gave that sum's delta function a Gaussian's standard deviation of 1.2 meV, which is four spacings of the lower half of the modes. The modes have Bose–Einstein statistics, and the structure is frozen at every temperature. Anharmonicity, the long free paths of sound waves, any electrons' heat and a film's interfaces are left out.", "known_error": "It usually reads low, and it failed its check on films. For about 55 bulk oxide glasses at room temperature, it gave a median 0.8 of the measured value, and 0.65 to 1.1 for eight in ten. About a quarter of those were measured as diffusivities, which we multiplied by our own heat capacities. For 19 oxide and nitride films the median was 0.8 too, but that range was 0.5 to 1.6, and it predicted the changes between one laboratory's films no better than assuming none. In–Zn and In–Ga–Zn oxides read 0.45 to 0.75, and no oxide of Hf or Zr could be checked. Other temperatures are nearly unchecked, and the cold values can be much lower still, as Si₃N₄'s was at 100 K.", "cautions": ["Some of these results are doubtful; see the notes after them."], "at_300_k_w_per_m_k": 1.11, "along_x_y_and_z_at_300_k_w_per_m_k": [1.12, 1.03, 1.17], "by_temperature_w_per_m_k": {"100 K": 0.561, "150 K": 0.784, "200 K": 0.935, "250 K": 1.04, "300 K": 1.11, "400 K": 1.19, "500 K": 1.24, "600 K": 1.27}, "notes_on_the_results": {"cautions": ["In this cell, the Bragg reflections are near or over our limit for a glass, so there may be some crystalline order."]}}, "dielectric_response": {"method": "Perturbation theory in r²SCAN+rVV10 by our DFT code, on a shifted 2×2×2 mesh, with the ions' part from the harmonic modes at Γ. One soft mode can dominate that part in a cell.", "known_error": "These weren't themselves checked against measurements. In 356 oxide cells both constants were a median 2% above those of a method in VASP, whose static constant erred by about 25% against measured oxides. That one was 1.6 to 1.8 times too high for five of nine films with much La or Zr, and only 0.4 to 0.6 of the four highest measured constants, those of Nb₂O₅, SrTa₂O₆, LaLuO₃ and a bismuth borate.", "electronic_dielectric_constant": 3.49, "static_dielectric_constant": 13.3, "mean_born_charges_e": {"Ga": 2.93, "Mg": 2.1, "O": -1.99}}, "run_times": ["r²SCAN+rVV10 relaxation, perturbation theory with a field and Allen–Feldman sums in our DFT code (99 atoms): 510 s on 16 vCPUs (AMD EPYC)."]}